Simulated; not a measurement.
{"formula": "La3Ag3Zn8", "space_group": "Immm", "property": "electric field gradients and quadrupole couplings", "method": {"name": "r²SCAN", "program": "dft", "known_error": "In our tests on 74 crystals, 83 quadrupole couplings of various elements lay typically 10% from the measured ones, and within 25% four times in five, though small ones can be far off."}, "notes": ["The gradients are for atoms at rest. Vzz is the tensor's principal value of largest size. A coupling is the size of eQVzz/h, for the isotope's tabulated quadrupole moment Q (Stone, IAEA, INDC(NDS)-0833, 2021). A site's number counts its element's sites in the structure's order."], "caution": "Some of these results are doubtful; see the notes after them.", "values": {"sites": {"La1": {"Vzz_1e21_V_per_m2": -7.94, "asymmetry": 0.1, "Vzz_axis": "along c", "isotope": "139La", "quadrupole_coupling_size_MHz": 39.6, "highest_NQR_line_MHz": 8.47}, "La2": {"Vzz_1e21_V_per_m2": -5.67, "asymmetry": 0.71, "Vzz_axis": "along a", "isotope": "139La", "quadrupole_coupling_size_MHz": 28.3, "highest_NQR_line_MHz": 5.74}, "Ag1": {"Vzz_1e21_V_per_m2": -5.14, "asymmetry": 0.65}, "Ag2": {"Vzz_1e21_V_per_m2": 9.21, "asymmetry": 0.37}, "Zn1": {"Vzz_1e21_V_per_m2": 3.58, "asymmetry": 0.33, "isotope": "67Zn", "quadrupole_coupling_size_MHz": 10.6, "highest_NQR_line_MHz": 3.1}, "Zn2": {"Vzz_1e21_V_per_m2": 3.52, "asymmetry": 0.7, "isotope": "67Zn", "quadrupole_coupling_size_MHz": 10.4, "highest_NQR_line_MHz": 2.89}}}, "structure": {"cell": {"a": 4.538, "b": 8.969, "c": 13.684}, "sites": [["La", "2a", 0, 0, 0], ["La", "4i", 0, 0, 0.2995], ["Ag", "2d", 0.5, 0, 0.5], ["Ag", "4h", 0, 0.2089, 0.5], ["Zn", "8l", 0, 0.2802, 0.1362], ["Zn", "8l", 0, 0.359, 0.3329]], "relaxed_in": "r²SCAN", "starting_structure": "a calculated one from the Open Quantum Materials Database"}, "ground_state": {"method": "r²SCAN", "program": "dft", "energy_above_hull_meV_per_atom": 10, "magnetic_order": "none"}, "notes_on_the_results": {"notes": ["At Ag1, Ag2, Zn1 and Zn2, a coarser mesh of k-points may change the gradient by up to a quarter, or by 0.04 × 10²¹ V/m² where it is small."]}, "run_times": {"this_property": ["r²SCAN single point with electric field gradients, 2 runs (14 atoms): 16 s (324 k-points) and 25 s (675 k-points) on 16 vCPUs (AMD EPYC)."]}}